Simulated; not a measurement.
{"step": "Ga• + H₂ → Ga–H + H", "site": "a dangling bond on Ga, backed by two As and one O", "place": "0.5 Å into the In₀.₅Ga₀.₅As from interface 2, the lower cation-terminated (001) face of In₀.₅Ga₀.₅As under Al₂O₃", "stack": "Al₂O₃ on cation-terminated In₀.₅Ga₀.₅As(001)", "series": ["a molecule that passivates one dangling bond and frees an H atom (at H122, a dangling bond on Ga, backed by two As and one O) in a stack of Al₂O₃ on cation-terminated In₀.₅Ga₀.₅As(001), by the molecule", "the step X• + H₂ → X–H + H (X is the site's own atom), at the dangling bonds in a stack of Al₂O₃ on cation-terminated In₀.₅Ga₀.₅As(001)"], "model": "The clean cell has 262 atoms and is 11.8 × 11.7 Å in the plane. It repeats 19 Å of In₀.₅Ga₀.₅As and 13 Å of amorphous Al₂O₃, with no vacuum. The cell is a periodic stack of 19 Å of In₀.₅Ga₀.₅As(001), at its own r²SCAN lattice in the plane, and 13 Å of amorphous Al₂O₃, of about 3.2 g/cm³. The alloy is ordered, with In and Ga in alternate planes that are normal to the interface. The channel's two faces have 19 In–O, 14 Ga–O and 2 Ga–H bonds. The film has just enough oxygen to close every shell. The learned potentials NEP89 and PET-MAD melted the film and cooled it over about 140 ps, with restraints that kept the faces' chosen bonds, the layers and a small dipole, and kept it from crystallising. It was chosen from several such quenches for a clean gap and a weak field in the channel, in r²SCAN. r²SCAN made and undid 12 defects in it, to let it settle, and relaxed its atoms and its period. A real interface has many local structures, and this is only one model. The disorder of so small a cell leaves a built-in field of about 0.5 V/nm in the film, in HSE06, which shifts its levels with depth.", "method": "Plane-wave PAW DFT in our DFT code, with waves that fade out about a cutoff of 510 eV and end at 561, the one k-point (¼, ¼, ¼) and 0.01 eV of Gaussian smearing. A model of springs sketched routes for this step, with its possible partners and the sides from which they meet. PET-MAD and another learned potential followed those, and proposed 3 routes. The meta-GGA r²SCAN took a single point at each one's top, and relaxed the ends of each, with all atoms free in a fixed lattice. It ran a climbing-image nudged elastic band of five inner images on 1 of them. The screened hybrid HSE06 then relaxed that route's ends and band again. The values in the double range-separated hybrid HISS and the long-range corrected hybrid LC-ωPBE are single points on HSE06's structures. The values in r²SCAN+rVV10 and the GGA RPBE are single points on r²SCAN's structures. The periodic images of each stage's fitted dipole are removed by this study's own model of layered dielectrics. Every functional's start, top and end were solved with a search for lower electronic states. This is one step at one site of one model, and another mechanism can be lower. The energies have no vibrations, tunnelling or temperature.", "known_errors": "Against 10 measured activation energies of H₂'s reaction with dangling bonds and of the H's loss, with zero-point terms, HSE06 was 0.35 eV off on average (16% of their size). That missed our marks, but beat predicting no change between like cases. The others' mean misses were: HISS 0.36 eV (17%), r²SCAN 0.39 eV (18%). At the Si and Ge of a channel, its barriers counted from H₂ in the gas were on average 0.33 eV too low (21%), and its energies to free an H atom 0.48 eV too high (18%). Some of the measured barriers count from H₂ dissolved in the oxide, which could move that first error by 0.1 eV (6%) either way. Those are all in Si, SiGe, SiC or SiO₂, and no other material's, passivant's or step's energy was checked. In 162 cases drawn at random, a wider search from another seed found a top over 0.1 eV lower in r²SCAN for 11, by up to 1.05 eV (65% of its barrier). In 124 cases, VASP's r²SCAN barrier on the same structures differed by 0.01 eV on average (0.9%). A site alone was relaxed once from the clean stack's structure, with no search for lower forms. ", "notes": ["In HSE06 and r²SCAN the H that is given off ends bonded to In5, and not as a free atom.", "In r²SCAN the end lies under 0.03 eV below the top, and so is hardly a minimum.", "The two paths differ in whether In5–As13 changes, so some of the functionals' spread may come from that.", "In HSE06, HISS, LC-ωPBE, r²SCAN, r²SCAN+rVV10 and RPBE the start has spin or a change of bonds elsewhere in the stack. Its energy then depends on this thin cell, so no barrier or reaction energy uses it.", "In RPBE the top's final energy lies 0.01 eV under an end's, which stands for it."], "conventions": "The reaction energy is the end's less the start's. Each is this route's own local minimum, with the reactants or the products side by side, and their lowest form can lie well under it. Atoms keep their numbers in the clean stack, but for added ones and the site's own H, which follow those, and z runs across the layers. Each near atom is given in one periodic image, so a bond may cross the cell's edge. An IAO charge is an atom's charge in our DFT code's intrinsic atomic orbitals.", "bonds_in_HSE06": {"broken": ["In5–As13", "H263–H264"], "formed": ["Ga2–H263", "In5–H264"]}, "reverse_barrier_eV": {"HSE06": 0.08, "HISS": 0.15, "LC-ωPBE": 0.3, "r²SCAN": 0.02, "r²SCAN+rVV10": 0.02, "RPBE": 0.0}, "eV over the neutral dangling bond alone and H₂ in the gas": {"top": {"HSE06": 1.13, "HISS": 1.09, "LC-ωPBE": 1.01, "r²SCAN": 0.98, "r²SCAN+rVV10": 0.88, "RPBE": 1.4}, "end": {"HSE06": 1.05, "HISS": 0.94, "LC-ωPBE": 0.71, "r²SCAN": 0.96, "r²SCAN+rVV10": 0.86, "RPBE": 1.4}}, "eV over the neutral passivated site alone and a free H atom": {"top": {"HSE06": -0.41, "HISS": -0.29, "LC-ωPBE": -0.19, "r²SCAN": -0.66, "r²SCAN+rVV10": -0.73, "RPBE": -0.52}, "end": {"HSE06": -0.49, "HISS": -0.44, "LC-ωPBE": -0.49, "r²SCAN": -0.69, "r²SCAN+rVV10": -0.75, "RPBE": -0.52}}, "reaction_energy_between_the_separated_parts_eV": {"HSE06": 1.54, "HISS": 1.38, "LC-ωPBE": 1.19, "r²SCAN": 1.65, "r²SCAN+rVV10": 1.62, "RPBE": 1.92}, "paths": {"HSE06": {"distance_along_it_angstrom": [0.0, 1.13, 2.1, 2.34, 3.36, 4.74, 5.41], "uncorrected_energy_eV": [0.0, 0.03, 0.06, 0.05, 0.08, 1.31, 1.22], "lengths_angstrom": {"Ga2–H263": [2.87, 3.02, 2.83, 2.75, 2.95, 1.6, 1.56], "In5–As13": [2.61, 2.61, 2.61, 2.61, 2.61, 2.75, 2.97], "In5–H264": [2.83, 2.77, 2.84, 2.85, 2.65, 1.84, 1.76], "H263–H264": [0.75, 0.75, 0.75, 0.75, 0.75, 1.77, 2.48]}}, "r²SCAN": {"distance_along_it_angstrom": [0.0, 0.96, 1.72, 2.53, 3.47, 4.29, 4.75], "uncorrected_energy_eV": [0.0, 0.05, 0.02, 0.14, 0.48, 1.18, 1.15], "lengths_angstrom": {"Ga2–H263": [2.86, 3.04, 2.77, 2.52, 1.98, 1.58, 1.55], "In5–H264": [2.79, 2.81, 2.74, 2.52, 2.2, 1.81, 1.77], "H263–H264": [0.75, 0.75, 0.75, 0.75, 0.82, 1.89, 2.36]}}}, "hydrogen's_vibrations_in_r²SCAN": {"moving_atoms_with_all_others_held": ["H263", "H264"], "harmonic_modes_per_cm": {"start": [131, 308, 374, 438, 571, 4206], "top": ["330i", 403, 495, 634, 1277, 1748], "end": [327, 469, 515, 714, 1508, 1911], "H₂ in the gas": [4437]}, "zero_point_energy_to_add_eV": {"barrier": {"H": -0.091, "D": -0.065}, "top_over_H₂_in_the_gas": {"H": 0.01, "D": 0.01}, "reverse_barrier": {"H": -0.055, "D": -0.039}, "reaction_energy": {"H": -0.036, "D": -0.026}}}, "rates": {"about": "Estimates as (kT/h) exp(−barrier/kT), with any zero-point term above, and with no entropy or tunnelling. They are for atoms that already lie as at that end, so the supply of a reactant isn't in them. A barrier under 0.15 eV has none, nor has a path with no top between its ends, or an end that is held or that lies over a dip. The isotope ratio is from the harmonic partition functions of the modes above. An error of 0.1 eV is a factor of 18 at 125 °C, and of 6 at 400 °C.", "reverse at 125 °C": {"log10_per_second": {"LC-ωPBE": 9.8}, "rate_over_that_with_D_for_every_moving_H": 1.8}, "reverse at 400 °C": {"log10_per_second": {"LC-ωPBE": 11.3}, "rate_over_that_with_D_for_every_moving_H": 1.6}}, "electrons_in_HSE06": {"gap of In₀.₅Ga₀.₅As, eV": 0.52, "start": {"iao_charges": {"H263": -0.02, "H264": 0.05, "Ga2": 0.57}, "hirshfeld_spins": {"In7": 0.31, "As15": 0.12, "O117": 0.08, "As10": 0.07}}, "top": {"iao_charges": {"H263": -0.12, "H264": -0.05, "Ga2": 0.48}, "hirshfeld_spins": {"As13": 0.3, "H264": 0.22, "In5": 0.1, "Ga2": 0.05}, "localised orbitals over the valence edge of In₀.₅Ga₀.₅As": [{"eV": 0.21, "spin": "down", "filling": 0.0, "largest_shares": {"As13": 0.26, "H264": 0.23, "In5": 0.06, "H263": 0.06}}]}, "end": {"iao_charges": {"H263": -0.13, "H264": -0.11, "Ga2": 0.49}, "hirshfeld_spins": {"As13": 0.5, "H264": 0.14, "In5": 0.09}, "localised orbitals over the valence edge of In₀.₅Ga₀.₅As": [{"eV": 0.65, "spin": "down", "filling": 0.0, "largest_shares": {"As13": 0.4, "H264": 0.15}}]}}, "ends_in_HSE06": {"start": [{"atom": "H263", "bonds_angstrom": {"H264": 0.753}}, {"atom": "H264", "bonds_angstrom": {"H263": 0.753}}, {"atom": "Ga2", "bonds_angstrom": {"O118": 1.809, "As9": 2.42, "As10": 2.458}, "bond_angles_degrees": [105.5, 123.1, 129.8]}], "end": [{"atom": "H263", "bonds_angstrom": {"Ga2": 1.558}}, {"atom": "H264", "bonds_angstrom": {"In5": 1.765}}, {"atom": "Ga2", "bonds_angstrom": {"H263": 1.558, "O118": 1.854, "As9": 2.486, "As10": 2.606}, "bond_angles_degrees": [94.2, 97.5, 106.3, 115.0, 121.5, 122.4]}]}, "near_atoms_in_HSE06_angstrom": {"start": {"H264": [-0.46, 0.29, -0.94], "H263": [-0.48, 0.55, -0.23], "In5": [0.93, -1.82, 0.33], "Ga2": [-2.92, 1.78, 0.64], "O125": [0.88, -2.16, -1.73], "As13": [2.39, -0.02, 1.51], "O262": [-0.71, -0.35, -3.06], "As10": [-0.95, 3.05, 1.37], "In21": [0.64, 1.49, 2.87], "O117": [2.87, 2.23, -1.26], "O153": [0.7, 2.13, -3.11], "Al258": [-2.55, -0.5, -2.83], "Al190": [-0.21, -2.09, -3.21], "O236": [-1.92, -2.3, -2.44], "O120": [2.65, -3.01, -0.03], "As9": [-3.69, -0.23, 1.76], "Ga6": [3.91, 1.26, -0.06], "Al142": [-0.74, 1.21, -3.83], "O121": [-3.83, -0.28, -1.59], "O249": [-2.49, 1.36, -3.33], "O118": [-4.27, 2.27, -0.46], "Al197": [-4.98, 1.08, -1.54], "Ga20": [-2.29, 4.24, 3.12], "In17": [-5.3, 1.38, 3.1]}, "top, those over 0.1 Å from the start": {"H264": [0.0, 0.0, 0.0], "H263": [-1.44, 0.72, -0.73], "In5": [0.77, -1.66, 0.21], "Ga2": [-2.57, 1.43, 0.13], "As13": [2.51, -0.03, 1.59], "As10": [-0.83, 2.87, 1.39], "In21": [0.72, 1.4, 2.95], "O117": [2.66, 2.31, -1.11], "O153": [0.61, 2.17, -3.08], "O120": [2.58, -2.93, 0.01], "As9": [-3.55, -0.21, 1.71], "O121": [-3.91, -0.32, -1.64], "O118": [-4.15, 2.18, -0.49], "Ga20": [-2.12, 4.23, 3.05], "In17": [-5.17, 1.37, 2.99]}, "end, those over 0.1 Å from the start": {"H264": [0.52, 0.03, 0.17], "H263": [-1.55, 0.86, -0.93], "In5": [0.72, -1.72, 0.19], "Ga2": [-2.59, 1.44, 0.07], "O125": [0.81, -2.23, -1.8], "As13": [2.61, 0.01, 1.69], "As10": [-0.82, 2.83, 1.39], "In21": [0.73, 1.4, 2.97], "O117": [2.65, 2.29, -1.11], "O153": [0.61, 2.16, -3.08], "O120": [2.57, -2.9, 0.0], "As9": [-3.53, -0.2, 1.68], "O121": [-3.94, -0.31, -1.65], "O118": [-4.19, 2.19, -0.48], "Ga20": [-2.1, 4.21, 3.04], "In17": [-5.15, 1.36, 2.98]}}, "run_times": ["r²SCAN relaxation in our DFT code (262 atoms): 176 s on 16 vCPUs (AMD EPYC).", "r²SCAN single point with a search for lower states in our DFT code, 5 runs (261 to 263 atoms): 114 to 294 s each on 32 vCPUs (AMD EPYC, Intel Xeon).", "sketches of the reaction's routes from a model of springs: 5 s on 2 vCPUs (AMD EPYC).", "searches for saddles and their ends with a learned potential, and not DFT (263 atoms): 24 s on one shared H100.", "r²SCAN single point in our DFT code, 3 runs (263 atoms): 135 to 366 s each on 16 vCPUs (AMD EPYC, Intel Xeon).", "r²SCAN relaxation of a reaction's end in our DFT code, 9 runs (261 to 263 atoms): 246 to 1,113 s each on 16 vCPUs (AMD EPYC, Intel Xeon).", "search of the reaction's routes with the learned potential PET-MAD (263 atoms): 1,238 s on 16 vCPUs (AMD EPYC).", "r²SCAN elastic band in our DFT code (263 atoms): 3,535 s on 32 vCPUs (Intel Xeon).", "HSE06 relaxation in our DFT code (262 atoms): 330 s on 32 vCPUs (AMD EPYC).", "HSE06 single point with a search for lower states in our DFT code, 5 runs (261 to 263 atoms): 55 to 72 s each on one H200.", "HSE06 relaxation of a reaction's end in our DFT code, 3 runs (261 to 263 atoms): 33 to 37 s each on one H200.", "HSE06 elastic band in our DFT code (263 atoms): 386 s on one H200.", "HISS single point with a search for lower states in our DFT code, 4 runs (261 to 263 atoms): 74 to 95 s each on one H200.", "HISS single point with a search for lower states in our DFT code (262 atoms): 74 s on one H100.", "RPBE single point with a search for lower states in our DFT code, 5 runs (261 to 263 atoms): 92 to 377 s each on 32 vCPUs (AMD EPYC, Intel Xeon).", "r²SCAN+rVV10 single point with a search for lower states in our DFT code, 5 runs (261 to 263 atoms): 99 to 255 s each on 32 vCPUs (AMD EPYC, Intel Xeon).", "LC-ωPBE single point with a search for lower states in our DFT code, 5 runs (261 to 263 atoms): 111 to 202 s each on one H200.", "r²SCAN displacements of hydrogen in our DFT code, 3 runs (263 atoms): 958 to 2,300 s each on 16 vCPUs (AMD EPYC, Intel Xeon)."]}